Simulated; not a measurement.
{"formula": "BaAuSb", "space_group": "I4_1md", "property": "relaxed structure and formation energy", "method": {"name": "r²SCAN+rVV10", "program": "dft"}, "notes": ["A learned potential took the relaxation's first steps, and DFT finished it. No distortion of lower symmetry was looked for, except any that an order of spins or orbitals brings, so the crystal may be unstable against one.", "The values with spin–orbit coupling rest on a further run, with no atom moved. All the others leave it out.", "The hull is built from a list of measured and predicted phases of these elements, in the same method. Most of those were relaxed by a learned potential and then loosely by DFT, which in a few left the potential's cell as it was.", "In our tests the cohesive energies of 22 transition metals missed by 0.4 eV per atom on average, and a compound carries its elements' errors in proportion.", "The formation energy is relative to bcc Ba, fcc Au and rhombohedral Sb."], "caution": "Some of these results are doubtful; see the notes after them.", "structure": {"cell": {"a": 4.732, "c": 16.462}, "sites": [["Ba", "4a", 0, 0, 0], ["Au", "4a", 0, 0, 0.4159], ["Sb", "4a", 0, 0, 0.5832]], "relaxed_in": "r²SCAN+rVV10", "before_relaxation": {"source": "a calculated one from the Alexandria database", "space_group": "I4_1md", "cell": {"a": 4.807, "c": 16.676}, "sites": [["Ba", "4a", 0, 0, 0], ["Au", "4a", 0, 0, 0.4159], ["Sb", "4a", 0, 0, 0.5834]]}}, "values": {"formation_energy_eV_per_atom": -1.014, "energy_above_hull_meV_per_atom": 47, "cohesive_energy_eV_per_atom": 3.96, "band_gap_eV": 0.0, "states_at_fermi_level_per_eV_per_atom": 0.03, "unenhanced_sommerfeld_coefficient_mJ_per_K2_per_mol_of_atoms": 0.08, "density_g_per_cm3": 8.22, "volume_Å3_per_atom": 30.72, "magnetic_order": "none", "formation_energy_with_spin_orbit_eV_per_atom": -1.017, "band_gap_with_spin_orbit_eV": 0.0, "states_at_fermi_level_with_spin_orbit_per_eV_per_atom": 0.04, "dimensions_of_bonding": 3, "is_polar": true, "nearest_neighbours_Å": {"Au–Sb": 2.73, "Ba–Au": 3.61}, "neighbours": {"Ba": "6 Au (2 at 3.61 and 4 at 3.62 Å) and 6 Sb at 3.62 Å", "Au": "3 Sb (2 at 2.73 and 1 at 2.75 Å) and 6 Ba (2 at 3.61 and 4 at 3.62 Å)", "Sb": "3 Au (2 at 2.73 and 1 at 2.75 Å) and 6 Ba at 3.62 Å"}, "lowest_mixture_of_other_formulas": [{"formula": "Ba3Au4Sb4", "space_group": "C2/m", "share_of_atoms": 0.55, "formation_energy_eV_per_atom": -0.839, "structure_is_from": "Alexandria"}, {"formula": "Ba3Au4Sb2", "space_group": "C2/m", "share_of_atoms": 0.3, "formation_energy_eV_per_atom": -0.919, "structure_is_from": "Alexandria"}, {"formula": "Ba5Sb4", "space_group": "Cmce", "share_of_atoms": 0.15, "formation_energy_eV_per_atom": -1.316, "structure_is_from": "the Materials Project"}], "energy_above_that_mixture_meV_per_atom": -79}, "measured": ["Measured on BaSbAu (P63/mmc): volume 30.23 Å³/atom (diffraction)."], "notes_on_the_results": {"notes": ["The states at the Fermi level are averaged over about 0.1 eV. Its bands overlap so little that this average may be what gives it most of them, so they and the Sommerfeld coefficient are only rough.", "The crystal lies 47 meV per atom above another structure of this formula, a measured one (COD 2200818) in space group P6_3/mmc. That structure has a formation energy of −1.061 eV per atom and 30.7 Å³ per atom, and is listed with 6 atoms in its primitive cell. On its own mesh of k-points, that structure's gap is zero in r²SCAN+rVV10.", "No lower state came from starting with parallel spins.", "It has no gap, as the valence and conduction bands overlap, by at least 0.18 eV.", "With spin–orbit coupling it has no gap, as the valence and conduction bands overlap by at least 0.19 eV. Without it there is none, as they overlap by at least 0.18 eV. The two overlaps come from different k-points, so a change in them needn't all be the coupling's.", "Its bands, in r²SCAN+rVV10, touch or overlap only slightly, and that functional can close a real gap."], "on_the_method": {"known_error": "On compounds with a large volume per atom in our tests, it missed measured formation enthalpies by 0.06 eV per atom and volumes by 1.7% on average. Its competing phases and elements may have used any of our builds. Put on one zero, their energies agreed within 0.13 meV per atom in nine of ten, but about one magnetic run in fifty ended in another state."}}, "run_times": {"relaxation_and_ground_state": ["The learned potential PET-MAD, first guess at the structure, which DFT may not use (6 atoms): 8 s on 4 vCPUs (AMD EPYC).", "r²SCAN+rVV10 single point, 5 runs (6 atoms): from 7 s (243 k-points, light settings) to 15 s (75 k-points, spin-polarised) on 4 vCPUs, summing to 55 s.", "r²SCAN+rVV10 relaxation (6 atoms, 243 k-points, 5 steps): 12 s on 16 vCPUs (Intel Xeon).", "r²SCAN+rVV10 single point with band energies, 2 runs (6 atoms, 243 k-points): 12 s (bands at 127 k-points) and 16 s (bands at 353 k-points) on 16 vCPUs (Intel Xeon).", "r²SCAN+rVV10 single point with band energies (6 atoms, 243 k-points, bands at 10 k-points): 7 s on 4 vCPUs (AMD EPYC).", "r²SCAN+rVV10 single point with density of states (6 atoms, 147 k-points, 1,176-point k-mesh for the density of states): 12 s on 4 vCPUs (AMD EPYC).", "r²SCAN+rVV10+SOC single point with density of states (6 atoms, 147 k-points, 1,176-point k-mesh for the density of states): 29 s on 16 vCPUs (AMD EPYC).", "r²SCAN+rVV10+SOC single point with band energies (6 atoms, 147 k-points, bands at 10 k-points): 13 s on 16 vCPUs (Intel Xeon).", "Together these used 27 vCPU-minutes."]}}